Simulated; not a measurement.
{"formula": "CuGaS2", "space_group": "I-42d", "property": "the optical frequencies, with the atoms that move in each", "method": {"name": "lattice dynamics at Γ, starting from the crystal as relaxed in r²SCAN+D4", "program": "our DFT code", "run_in": "r²SCAN+D4", "as_run": ["Our DFT code calculated the vibrations at Γ from displacements in r²SCAN+D4, for the relaxed crystal."], "in_general": "The harmonic frequencies at the zone centre of the primitive cell are calculated in the ground state's own method and magnetic order, for a metal or an insulator. They leave out the longitudinal shift, anharmonicity and the rest of the zone, so they can't show that a crystal is stable. Against 15 or more crystals' measurements, r²SCAN's and HSE06's highest frequency was typically 2 or 3% off, more if soft. Our DFT code gives the force constants, or VASP the forces on displaced atoms, from which our own scripts take them. The scripts impose the crystal's symmetry and the acoustic sum rule, and find the modes."}, "notes": ["Our DFT code calculated the vibrations at Γ from displacements in r²SCAN+D4, for the relaxed crystal."], "structure": {"cell": {"a": 5.296, "c": 10.466}, "sites": [["Cu", "4a", 0, 0, 0], ["Ga", "4b", 0, 0, 0.5], ["S", "8d", 0.2497, 0.25, 0.125]], "relaxed_in": "r²SCAN+D4", "starting_structure": "a measured one from the Crystallography Open Database"}, "values": {"lowest_optical_vibration_at_Γ_in_cm⁻¹": 84, "highest_vibration_at_Γ_without_the_longitudinal_shift_in_cm⁻¹": 368}, "notes_on_the_results": {"notes": ["Optical vibrations at Γ in cm⁻¹, each with the element that has the largest share of its kinetic energy: 84 (×2, 74% Cu), 102 (50% Cu), 108 (76% Cu), 121 (×2, 57% Ga), 172 (×2, 48% Cu), 201 (66% Ga), 261 (73% S), 274 (×2, 78% S), 304 (100% S), 317 (100% S), 334 (×2, 68% S), 356 (100% S), 360 (×2, 81% S), 362 (81% S), 368 (83% S). In a polar crystal these are the transverse frequencies.", "Each element's frequency in cm⁻¹, if one of its atoms moved in every primitive cell, all in step, with the other atoms held, as a root mean square over sites and directions: Cu 136, Ga 206 and S 301. The root mean square of all the frequencies at Γ, with the three acoustic ones as zero, is 246 cm⁻¹."]}, "run_times": {"this_calculation": ["Our DFT code, r²SCAN+D4 finite-difference Γ-point phonons with their ground state (8 atoms, 147 k-points): 94 s on 16 vCPUs (Intel Xeon)."]}}